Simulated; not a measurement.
{"formula": "BaAg6Sn6", "space_group": "Immm", "property": "Mössbauer parameters", "of": {"nucleus": "119Sn"}, "method": {"name": "r²SCAN", "program": "dft", "known_error": "In our tests its isomer shifts missed 27 measured ones by 0.12 mm/s on average, and its splittings were typically a quarter off, and too large for tin(II)."}, "notes": ["The parameters are for atoms at rest. Velocities are for the γ ray of 23.87 keV. The splitting has the sign of eQVzz, for the excited level's tabulated quadrupole moment Q of −132 mb (Stone, IAEA, INDC(NDS)-0833, 2021). A site's number counts its element's sites in the structure's order.", "The isomer shift is against CaSnO₃ or SnO₂, from the density at the nucleus by a straight line that is fitted to the measured shifts of 27 sites. How well it ranks similar crystals hasn't been tested.", "Spin–orbit coupling is left out, which can move the gradients at and beside Sn. In our tests it moved some heavy elements' by next to nothing, and Bi's in Bi₂Se₃ by over half.", "The remaining notes are on the crystal's structure and ground state.", "r²SCAN puts grey tin, the reference for Sn, about 0.1 eV per atom too far below white tin, the metal (against the real difference in Mehl et al., arXiv:2010.07168). So a metal's formation energy can be about 0.1 eV too high for each Sn atom, as our fit to measured intermetallics also finds, with a wide scatter. That changes its energy above the hull only where elemental Sn is a competing phase."], "values": {"sites": {"Sn1": {"isomer_shift_mm_per_s": 2.5, "quadrupole_splitting_mm_per_s": 1.07, "Vzz_1e21_V_per_m2": -12.9, "asymmetry": 0.0, "Vzz_axis": "along b (towards a neighbouring Sn)"}, "Sn2": {"isomer_shift_mm_per_s": 2.66, "quadrupole_splitting_mm_per_s": -1.17, "Vzz_1e21_V_per_m2": 13.4, "asymmetry": 0.59, "Vzz_axis": "along a"}, "Sn3": {"isomer_shift_mm_per_s": 2.3, "quadrupole_splitting_mm_per_s": -0.91, "Vzz_1e21_V_per_m2": 10.9, "asymmetry": 0.24, "Vzz_axis": "along c"}}, "mean_isomer_shift_mm_per_s": 2.49}, "structure": {"cell": {"a": 6.043, "b": 9.708, "c": 10.209}, "sites": [["Ba", "2a", 0, 0, 0], ["Ag", "4h", 0, 0.2608, 0.5], ["Ag", "8k", 0.25, 0.25, 0.25], ["Sn", "4g", 0, 0.3503, 0], ["Sn", "4i", 0, 0, 0.3461], ["Sn", "4j", 0.5, 0, 0.1814]], "relaxed_in": "r²SCAN", "starting_structure": "a calculated one from the Alexandria database"}, "ground_state": {"method": "r²SCAN", "program": "dft", "energy_above_hull_meV_per_atom": 83, "magnetic_order": "none"}, "notes_on_the_results": {"notes": ["By Löwdin's projections, Sn1's valence shell holds 1.61 s and 2.77 p electrons, of which the p orbital along the axis of Vzz holds 0.94 electrons, and the two across it 0.91 each on average; Sn2's valence shell holds 1.67 s and 2.68 p electrons, of which the p orbital along the axis of Vzz holds 0.74 electrons, and the two across it 0.97 each on average; Sn3's valence shell holds 1.58 s and 2.88 p electrons, of which the p orbital along the axis of Vzz holds 0.83 electrons, and the two across it 1.03 each on average. These counts move charge from anions to cations, so they compare only between sites with like neighbours, and to about 0.03 electron. In our tests such counts followed large changes of a gradient, but not always those of about 10%. In a few test crystals an s electron was worth about +3.6 mm/s of shift, and a p electron −0.4."]}, "run_times": {"this_property": ["r²SCAN single point with electric field gradients, 2 runs (13 atoms): 8 s (320 k-points) and 32 s (720 k-points) on 16 vCPUs.", "r²SCAN single point (13 atoms, 320 k-points): 38 s on 16 vCPUs (Intel Xeon).", "Together these used 21 vCPU-minutes."]}}